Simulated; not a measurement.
{"defect": "interstitial O", "place": "0.9 Å into the amorphous Al₂O₃ from interface 2, amorphous HfO₂ over amorphous Al₂O₃", "stack": "amorphous HfO₂ on amorphous Al₂O₃", "series": ["interstitial O in a stack of amorphous HfO₂ on amorphous Al₂O₃, by its depth at interface 2, amorphous HfO₂ over amorphous Al₂O₃"], "model": "The clean cell has 250 atoms and is 11.0 × 11.0 Å in the plane. It repeats 12 Å of amorphous HfO₂ and 11 Å of amorphous Al₂O₃, with no vacuum. The periodic stack has 12 Å of amorphous HfO₂ and 11 Å of amorphous Al₂O₃, with two abrupt interfaces and no hydrogen. Both glasses were melted and quenched together, with walls to keep their cations from mixing, on the learned potential NEP89, and then annealed on the learned potential PET-MAD, while a restraint kept the layers from polarising along the normal. This one was chosen from 8 that r²SCAN relaxed, by their energies, gaps, built-in fields and odd coordinations. r²SCAN aged it by keeping whichever of 210 local disturbances lowered it, and relaxed its atoms and its period at a fixed area. It is one model of many possible local structures.", "method": "Plane-wave PAW DFT in our DFT code, with waves that fade out about a cutoff of 510 eV and end at 561, the one k-point (¼, ¼, ¼) and 0.01 eV of Gaussian smearing. The meta-GGA r²SCAN and the screened hybrid HSE06 each relaxed all the atoms, at a fixed lattice. The learned potential PET-MAD, which knows no charge, relaxed 74 starts near this site and proposed 30 forms. Rough neutral single points, and then the relaxed states' orbitals, suggested which charges could be stable with the Fermi level between about -0.1 and 5.8 eV on HSE06's scale below. No charge past ±4 was tried, nor past ±2 in a cell that differs from the clean one only by an O atom or an added H. r²SCAN relaxed the likeliest forms, and some that were built by rule, with the charge +2, +1, 0, −1 or −2. In each charge that it held, it also relaxed any new form among the lowest two that another learned potential found from those forms and 32 or more distortions. That search had two rounds, whose starts and forms are counted together, repeats included. The second had more and other distortions, and handed up to twice as many forms to r²SCAN. HSE06 relaxed the lowest of them and further starts, with the charge +2, +1, 0, −1 or −2. Each charge's lowest state was then solved again, in every functional, with a free spin and a search for lower electronic states. A charge counts only if it stays at the defect. Its periodic images are removed by this study's own solution of Komsa and Pasquarello's model, with a Gaussian charge and a fitted dipole between layers of calculated permittivity, lined up at the far atoms. As a check, HSE06 relaxed each state again in a cell of twice the area, without that search. A layer's band edges are calculated apart, in the same functional on a k-mesh, and lined up by the potential at its inner atoms. They are the bulk material's, and lack a thin layer's confinement, though a monolayer's are those of the lone sheet. A crystal's have r²SCAN's shift from spin–orbit coupling, which nothing else has, and a glass's lie in the tails of its bands. No energy has vibrations or temperature.", "known_errors": "Against 10 measured levels of dangling bonds at Si and SiC under SiO₂, HSE06 was 0.58 eV off on average (28% of the gap). That failed our check, as it did no better between like cases than predicting no change. On Si its +1/0 levels were on average 0.31 eV too low (28%), and its 0/−1 levels 0.13 eV too high (12%). On SiC those of a C adatom over a second-layer C, which may not be the measured centre, were 2.01 eV too high (62%). Against 46 measured levels of main-group defects in bulk crystals, placed in the middle of such stacks' channels, HSE06 gave a value for 43, and was 0.13 eV off on average (7% of the gap). That missed our marks, but beat predicting no change between like cases. Against 24 measured levels of transition metals placed likewise, HSE06 was 0.18 eV off on average (13% of the gap). That passed our check. Against 9 measured levels in insulators, which are less surely assigned, HSE06 gave a value for 7, and was 0.54 eV off on average (8% of the insulator's calculated gap), mostly too low. That missed our marks, but beat predicting no change between like cases. Against 36 measured valence offsets at insulators, HSE06 was 0.73 eV off on average (36% of their size), mostly too low. That missed our marks, but beat predicting no change between like cases. HSE06's isotropic hyperfine couplings were a median of 22% from 9 measured ones. That missed our marks, but beat predicting no change between like cases. This stack's HSE06 barrier for electrons from amorphous HfO₂ into amorphous Al₂O₃, as a mean over its interfaces, is 0.35 eV (126%) under the difference of their measured barriers on Si, and has the opposite sign, so which side's band edge is the higher is probably wrong here. A 4×4 k-mesh moved r²SCAN's formation energies of seven defects by up to 0.03 eV (about 1%) in a stack on Si that is 12 Å wide, and a Si vacancy's by 0.18 eV (about 5%) in one of 11 Å. The search for forms had one round unless the method says two, and it can miss a lower one, above all in a glass. After one round, a harder search put some charge over 0.1 eV lower in r²SCAN in 18 of 70 random defects, by 0.55 eV on average (19% of those formation energies) and up to 1.3. After two, a third round did so in 8 of 50 others, by 0.47 eV on average (23% of those formation energies) and up to 1.0. A state with fewer than two unpaired electrons had our DFT code's light search for lower electronic states, and its standard one lowered none of 180 such states. In 139 defects, VASP's r²SCAN levels on the same structures differed by 0.02 eV on average (0.8% of the first layer's HSE06 gap).", "notes": ["In HSE06's charge −1 the stack has rebonded well beyond the defect, and an atom over 5 Å away has moved by over 1 Å. Its energy and levels include that rearrangement.", "In HSE06's charge −1 and −2 the added atom has displaced one of the stack's own, which leaves O189 as the interstitial. ", "In HSE06's charge 0 the added atom has pushed one of the stack's own over 2 Å away. The place given is the added atom's, and the trap may lie several Å from it.", "In HSE06's charge 0, −1 and −2 the atoms that have moved or rebonded reach nearly or right across the cell, so that form may need its own periodic images. A cell of twice the area gave no check of it.", "A level within about 1 eV of an edge of amorphous Al₂O₃ may be that of a carrier which the glass traps by itself, beside the defect.", "In charge +2 it lies 2.3 Å into the amorphous Al₂O₃ from interface 2, amorphous HfO₂ over amorphous Al₂O₃.", "In charge +1 it lies 2.5 Å into the amorphous Al₂O₃ from interface 2, amorphous HfO₂ over amorphous Al₂O₃.", "In charge −1 it lies 0.2 Å into the amorphous HfO₂ from interface 2, amorphous HfO₂ over amorphous Al₂O₃.", "In charge −2 it lies 0.2 Å into the amorphous HfO₂ from interface 2, amorphous HfO₂ over amorphous Al₂O₃.", "In HSE06 the valence band of amorphous Al₂O₃ reaches into the gap of amorphous HfO₂, to 0.21 eV, so a level or a Fermi level under that lies in that band."], "conventions": "Edges, levels and orbitals count from each functional's own valence edge of amorphous HfO₂, where that layer comes nearest to the defect. A formation energy has the Fermi level there, and exchanges atoms with O₂ molecules. Atoms keep their numbers in the clean stack. The near atoms' places count from the defect's centre, with z across the layers. Each is at its periodic image nearest that, so a bond may cross the cell's edge. An IAO charge is an atom's charge in our DFT code's intrinsic atomic orbitals. A distortion includes any shift of whole layers against each other, which so small a cell can exaggerate.", "band_edges_eV": {"HSE06": {"amorphous HfO₂": {"valence": 0.0, "conduction": 5.55}, "amorphous Al₂O₃": {"valence": 0.21, "conduction": 5.65}}, "HISS": {"amorphous HfO₂": {"valence": 0.0, "conduction": 6.36}, "amorphous Al₂O₃": {"valence": 0.13, "conduction": 6.64}}, "TASK": {"amorphous HfO₂": {"valence": 0.0, "conduction": 5.32}, "amorphous Al₂O₃": {"valence": 0.28, "conduction": 6.4}}, "r²SCAN": {"amorphous HfO₂": {"valence": 0.0, "conduction": 4.44}, "amorphous Al₂O₃": {"valence": 0.31, "conduction": 4.68}}}, "lowest held charges as the Fermi level rises through the gap of amorphous HfO₂": {"HSE06": ["+2", "0", "−2"], "HISS": ["+2", "0", "−2"], "TASK": ["+2", "0", "−2"], "r²SCAN": ["0", "−2"]}, "charge_transition_levels": [{"charges": "+2/+1", "eV": {"HSE06": 1.15, "HISS": 1.63, "TASK": 0.38, "r²SCAN": 0.16}, "against amorphous HfO₂": {"in the gap": ["HSE06", "HISS", "TASK", "r²SCAN"]}, "in_HSE06": {"both_charges_can_be_the_lowest": false, "mass_weighted_distortion_angstrom_root_u": 8.7, "note": "The two charges differ in their bonds, so the distortion and any relaxation energy include that rebonding, which may have a barrier.", "from the edges of amorphous HfO₂, eV": {"over_valence": 1.15, "under_conduction": 4.41}, "from the edges of amorphous Al₂O₃, eV": {"over_valence": 0.94, "under_conduction": 4.5}, "eV in a cell of twice the area": 1.04}}, {"charges": "+2/0", "eV": {"HSE06": 0.8, "HISS": 1.2, "TASK": 0.27, "r²SCAN": -0.02}, "against amorphous HfO₂": {"in the gap": ["HSE06", "HISS", "TASK"], "under the valence edge": ["r²SCAN"]}, "in_HSE06": {"both_charges_can_be_the_lowest": true, "mass_weighted_distortion_angstrom_root_u": 31.2, "note": "The two charges differ in their bonds, so the distortion and any relaxation energy include that rebonding, which may have a barrier.", "from the edges of amorphous HfO₂, eV": {"over_valence": 0.8, "under_conduction": 4.75}, "from the edges of amorphous Al₂O₃, eV": {"over_valence": 0.59, "under_conduction": 4.85}}}, {"charges": "+1/0", "eV": {"HSE06": 0.45, "HISS": 0.78, "TASK": 0.16, "r²SCAN": -0.2}, "against amorphous HfO₂": {"in the gap": ["HSE06", "HISS", "TASK"], "under the valence edge": ["r²SCAN"]}, "in_HSE06": {"both_charges_can_be_the_lowest": false, "mass_weighted_distortion_angstrom_root_u": 29.9, "note": "The two charges differ in their bonds, so the distortion and any relaxation energy include that rebonding, which may have a barrier.", "from the edges of amorphous HfO₂, eV": {"over_valence": 0.45, "under_conduction": 5.1}, "from the edges of amorphous Al₂O₃, eV": {"over_valence": 0.25, "under_conduction": 5.19}, "at the fixed atoms of charge +1": {"vertical_level_eV": 2.87, "relaxation_energy_eV": 2.42}}}, {"charges": "0/−1", "eV": {"HSE06": 1.92, "HISS": 2.51, "TASK": 0.95, "r²SCAN": 0.9}, "against amorphous HfO₂": {"in the gap": ["HSE06", "HISS", "TASK", "r²SCAN"]}, "in_HSE06": {"both_charges_can_be_the_lowest": false, "mass_weighted_distortion_angstrom_root_u": 5.2, "note": "The two charges differ in their bonds, so the distortion and any relaxation energy include that rebonding, which may have a barrier.", "from the edges of amorphous HfO₂, eV": {"over_valence": 1.92, "under_conduction": 3.64}, "from the edges of amorphous Al₂O₃, eV": {"over_valence": 1.71, "under_conduction": 3.73}, "at the fixed atoms of charge 0": {"vertical_level_eV": 5.6, "relaxation_energy_eV": 3.68}}}, {"charges": "0/−2", "eV": {"HSE06": 1.66, "HISS": 2.15, "TASK": 0.82, "r²SCAN": 0.84}, "against amorphous HfO₂": {"in the gap": ["HSE06", "HISS", "TASK", "r²SCAN"]}, "in_HSE06": {"both_charges_can_be_the_lowest": true, "mass_weighted_distortion_angstrom_root_u": 9.0, "note": "The two charges differ in their bonds, so the distortion and any relaxation energy include that rebonding, which may have a barrier.", "from the edges of amorphous HfO₂, eV": {"over_valence": 1.66, "under_conduction": 3.9}, "from the edges of amorphous Al₂O₃, eV": {"over_valence": 1.45, "under_conduction": 3.99}}}, {"charges": "−1/−2", "eV": {"HSE06": 1.4, "HISS": 1.8, "TASK": 0.69, "r²SCAN": 0.78}, "against amorphous HfO₂": {"in the gap": ["HSE06", "HISS", "TASK", "r²SCAN"]}, "in_HSE06": {"both_charges_can_be_the_lowest": false, "mass_weighted_distortion_angstrom_root_u": 4.5, "note": "The two charges differ in their bonds, so the distortion and any relaxation energy include that rebonding, which may have a barrier.", "from the edges of amorphous HfO₂, eV": {"over_valence": 1.4, "under_conduction": 4.16}, "from the edges of amorphous Al₂O₃, eV": {"over_valence": 1.19, "under_conduction": 4.25}, "at the fixed atoms of charge −1": {"vertical_level_eV": 3.23, "relaxation_energy_eV": 1.84}}}], "U = E(q+1) + E(q−1) − 2E(q), in eV, by q": {"+1": {"HSE06": -0.69, "HISS": -0.85, "TASK": -0.22, "r²SCAN": -0.36}, "0": {"HSE06": 1.46, "HISS": 1.73, "TASK": 0.78, "r²SCAN": 1.1}, "−1": {"HSE06": -0.52, "HISS": -0.71, "TASK": -0.25}}, "charge_states": [{"charge": "+2", "formation_energy_eV": {"HSE06": -0.47, "HISS": -1.35, "r²SCAN": 1.03}, "in_HSE06": {"net_spin_moment_mu_B": 0, "atoms": [{"atom": "O251", "bonds_angstrom": {"O174": 1.402, "O235": 1.415}, "bond_angles_degrees": [105.4], "iao_charge": 0.02}, {"atom": "Al138", "bonds_angstrom": {"O67": 1.802, "O205": 1.845, "O223": 1.851, "O76": 1.867, "O224": 1.975}, "iao_charge": 1.33, "iao_charge_in_the_clean_stack": 1.32}, {"atom": "O183", "bonds_angstrom": {"Al165": 1.789, "Al160": 1.852, "Al147": 1.869}, "bond_angles_degrees": [92.0, 105.7, 147.8], "iao_charge": -0.89, "iao_charge_in_the_clean_stack": -0.86}, {"atom": "Al139", "bonds_angstrom": {"O76": 1.683, "O112": 1.73, "O185": 1.737, "O235": 1.799}, "bond_angles_degrees": [95.9, 101.7, 105.9, 113.5, 117.6, 119.6], "iao_charge": 1.39, "iao_charge_in_the_clean_stack": 1.33}, {"atom": "O174", "bonds_angstrom": {"O251": 1.402, "Al143": 1.826, "Al135": 2.065}, "bond_angles_degrees": [99.8, 112.0, 131.1], "iao_charge": -0.42, "iao_charge_in_the_clean_stack": -0.89}, {"atom": "Al151", "bonds_angstrom": {"O67": 1.766, "O225": 1.825, "O112": 1.853, "O98": 1.973, "O60": 2.032}, "iao_charge": 1.34, "iao_charge_in_the_clean_stack": 1.38}, {"atom": "O235", "bonds_angstrom": {"O251": 1.415, "Al139": 1.799, "Al147": 1.904}, "bond_angles_degrees": [99.7, 121.3, 136.4], "iao_charge": -0.42, "iao_charge_in_the_clean_stack": -0.92}], "new_bonds_angstrom": {"O60–Al151": 2.03, "O98–Al151": 1.97, "O115–Al126": 2.11, "O119–Al149": 2.0, "Al138–O224": 1.98, "O174–O251": 1.4, "O235–O251": 1.41}, "broken_bonds_angstrom": {"Al138–O183": 2.76, "Al139–O174": 2.87, "Al151–O235": 2.88}, "largest_move_of_a_host_atom_angstrom": {"within 5 Å": 0.88, "beyond": 0.43}, "included_correction_for_periodic_images_eV": 0.31, "near_atoms_angstrom": {"O189": [-0.26, -0.24, 0.38], "Al135": [0.62, -0.43, -1.18], "Al161": [-0.13, -2.06, 0.97], "O174": [0.42, 1.58, -1.64], "Hf34": [1.08, 0.82, 1.94], "O68": [2.25, 0.26, -1.05], "O173": [0.94, -2.23, -0.75], "Hf38": [-2.25, 0.3, 1.26], "O214": [-1.03, 1.96, 1.42], "O182": [-0.36, -1.18, -2.46], "O236": [0.99, -1.39, 2.27], "O251": [-0.61, 2.49, -1.36], "O230": [1.86, 2.22, 0.67], "Al143": [2.04, 2.19, -1.08], "O101": [-1.44, -2.87, -0.05], "Al150": [-0.69, -2.9, -1.69], "O49": [0.36, -3.78, 1.39], "O235": [-0.52, 3.48, -2.36], "O185": [-0.53, 1.07, -4.19], "Al139": [-1.25, 2.59, -3.74], "O112": [-2.87, 2.62, -3.13], "O225": [-3.05, 4.19, -0.6], "Al147": [0.6, 5.01, -2.14], "Al151": [-3.29, 4.27, -2.41], "Al160": [1.48, -4.24, -3.97], "O223": [-0.2, -3.99, -4.55], "O76": [-1.19, 3.75, -4.96], "O183": [1.13, 4.94, -3.93], "O60": [-4.21, -5.0, -1.87], "O67": [-2.36, 5.4, -3.4], "O224": [-2.54, -3.83, -5.13], "Al165": [2.2, 4.21, -5.17], "O98": [-5.07, 3.98, -3.21], "Al138": [-1.37, -5.4, -4.89], "O205": [-0.91, 5.3, -6.65]}}, "change of HSE06's formation energy in a cell of twice the area, eV": 0.09, "higher_forms_without_the_electronic_search": {"r²SCAN": [{"eV_higher": 0.65, "net_spin_moment_mu_B": 0, "new_bonds_angstrom": {"Hf38–O251": 2.27, "O60–Al151": 2.14, "O98–Al151": 1.94, "O115–Al126": 2.04, "Al138–O224": 2.08, "Al144–O251": 1.81, "O174–O235": 1.51, "O214–O251": 1.47}, "broken_bonds_angstrom": {"Al135–O174": 3.1, "Al138–O183": 2.68, "Al144–O202": 2.75, "Al144–O214": 2.47, "Al151–O235": 2.83}}, {"eV_higher": 0.99, "net_spin_moment_mu_B": 0, "new_bonds_angstrom": {"Hf8–O90": 2.37, "O60–Al151": 2.09, "Al143–O251": 1.95, "O174–O251": 1.3}, "broken_bonds_angstrom": {"Al139–O174": 2.77, "Al143–O174": 2.84}}]}}, {"charge": "+1", "formation_energy_eV": {"HSE06": 0.68, "HISS": 0.27, "r²SCAN": 1.19}, "in_HSE06": {"net_spin_moment_mu_B": 1, "atoms": [{"atom": "O251", "bonds_angstrom": {"O174": 1.358, "Al139": 1.993}, "bond_angles_degrees": [101.7], "iao_charge": -0.13}, {"atom": "Al139", "bonds_angstrom": {"O76": 1.725, "O185": 1.767, "O112": 1.776, "O235": 1.805, "O251": 1.993}, "iao_charge": 1.34, "iao_charge_in_the_clean_stack": 1.33}, {"atom": "O174", "bonds_angstrom": {"O251": 1.358, "Al143": 1.85, "Al135": 1.94}, "bond_angles_degrees": [102.7, 114.4, 130.2], "iao_charge": -0.39, "iao_charge_in_the_clean_stack": -0.89}], "new_bonds_angstrom": {"O60–Al151": 2.1, "Al139–O251": 1.99, "O174–O251": 1.36}, "broken_bonds_angstrom": {"Al139–O174": 2.63}, "largest_move_of_a_host_atom_angstrom": {"within 5 Å": 0.48, "beyond": 0.22}, "hirshfeld_spins": {"O251": 0.57, "O235": 0.25, "O174": 0.1}, "hyperfine_couplings_MHz": [{"atom": "O251", "isotope": "O-17", "isotropic": -67.9, "principal_values": [-287.1, 40.9, 42.5]}, {"atom": "O235", "isotope": "O-17", "isotropic": -69.6, "principal_values": [-163.3, -23.1, -22.3]}, {"atom": "O174", "isotope": "O-17", "isotropic": -7.5, "principal_values": [-46.3, 9.7, 14.1]}, {"atom": "Al135", "isotope": "Al-27", "isotropic": 12.1, "principal_values": [9.7, 9.9, 16.7]}], "localised_orbitals": [{"eV": 2.05, "spin": "down", "filling": 0.0, "share_on_the_near_atoms": 0.94, "largest_shares": {"O251": 0.54, "O235": 0.24, "O174": 0.1}}], "included_correction_for_periodic_images_eV": 0.1, "near_atoms_angstrom": {"O189": [-0.23, -0.24, 0.39], "Al135": [0.67, -0.47, -1.18], "O174": [0.45, 1.4, -1.67], "Al161": [-0.13, -2.04, 1.0], "Hf34": [1.09, 0.81, 1.95], "O68": [2.31, 0.22, -0.97], "O173": [0.95, -2.24, -0.72], "O251": [-0.83, 1.85, -1.59], "Hf38": [-2.23, 0.32, 1.26], "O214": [-1.0, 1.97, 1.45], "O182": [-0.37, -1.19, -2.43], "O236": [1.01, -1.38, 2.29], "O230": [1.82, 2.22, 0.66], "Al143": [2.02, 2.16, -1.08], "O101": [-1.46, -2.84, -0.01], "Al150": [-0.73, -2.86, -1.65], "O49": [0.34, -3.75, 1.44], "O185": [-0.48, 1.04, -4.13], "Al139": [-1.13, 2.53, -3.44], "O235": [-0.8, 3.87, -2.27], "O112": [-2.86, 2.7, -3.07], "O76": [-1.08, 3.52, -4.85]}}, "change of HSE06's formation energy in a cell of twice the area, eV": -0.02, "higher_forms_without_the_electronic_search": {"r²SCAN": [{"eV_higher": 0.16, "net_spin_moment_mu_B": 1, "new_bonds_angstrom": {"Al135–O251": 1.97, "Al143–O251": 1.99, "O174–O251": 1.34}, "broken_bonds_angstrom": {"Al135–O174": 2.77, "Al139–O174": 2.73, "Al143–O174": 3.04}}, {"eV_higher": 0.31, "net_spin_moment_mu_B": 1, "new_bonds_angstrom": {"O60–Al151": 2.18, "O98–Al151": 2.07, "Al144–O251": 2.08, "O235–O251": 1.41}, "broken_bonds_angstrom": {"Al151–O235": 2.37}}, {"eV_higher": 0.41, "net_spin_moment_mu_B": 1, "new_bonds_angstrom": {"O60–Al151": 2.23, "Al143–O251": 1.88, "O174–O251": 1.33}, "broken_bonds_angstrom": {"Al139–O174": 2.48, "Al143–O174": 2.8}}]}}, {"charge": "0", "formation_energy_eV": {"HSE06": 1.13, "HISS": 1.05, "r²SCAN": 1.0}, "in_HSE06": {"net_spin_moment_mu_B": 0, "atoms": [{"atom": "O251", "bonds_angstrom": {"Al135": 1.772, "Al161": 1.941, "Hf38": 2.103, "Hf34": 2.386}, "bond_angles_degrees": [90.3, 92.3, 93.2, 104.6, 131.2, 131.3], "iao_charge": -0.84}, {"atom": "Hf11", "bonds_angstrom": {"O105": 1.996, "O49": 2.06, "O79": 2.08, "O92": 2.093, "O57": 2.253, "O61": 2.38, "O113": 2.411}, "iao_charge": 1.63, "iao_charge_in_the_clean_stack": 1.72}, {"atom": "O236", "bonds_angstrom": {"Al161": 1.849, "Hf34": 2.096, "Hf37": 2.141, "Hf38": 2.403}, "bond_angles_degrees": [85.6, 93.0, 102.7, 106.0, 106.9, 147.9], "iao_charge": -0.8, "iao_charge_in_the_clean_stack": -0.84}, {"atom": "Hf25", "bonds_angstrom": {"O46": 2.025, "O227": 2.033, "O199": 2.064, "O120": 2.147, "O86": 2.163, "O91": 2.229}, "iao_charge": 1.62, "iao_charge_in_the_clean_stack": 1.61}, {"atom": "O101", "bonds_angstrom": {"Al150": 1.909, "Al161": 1.926, "Al145": 2.081, "Hf38": 2.239}, "bond_angles_degrees": [87.0, 88.6, 88.8, 93.4, 121.2, 151.7], "iao_charge": -0.87, "iao_charge_in_the_clean_stack": -0.88}, {"atom": "Hf34", "bonds_angstrom": {"O193": 2.05, "O230": 2.059, "O42": 2.09, "O236": 2.096, "O87": 2.142, "O214": 2.217, "O251": 2.386}, "iao_charge": 1.55, "iao_charge_in_the_clean_stack": 1.59}, {"atom": "O189", "bonds_angstrom": {"O113": 1.457, "Al161": 2.003, "Hf18": 2.251}, "bond_angles_degrees": [71.9, 108.1, 158.1], "iao_charge": -0.43, "iao_charge_in_the_clean_stack": -0.85}, {"atom": "Hf38", "bonds_angstrom": {"O86": 1.988, "O251": 2.103, "O214": 2.129, "O202": 2.164, "O120": 2.208, "O101": 2.239, "O236": 2.403}, "iao_charge": 1.64, "iao_charge_in_the_clean_stack": 1.6}], "new_bonds_angstrom": {"Hf3–O86": 2.18, "Hf11–O57": 2.25, "Hf16–O219": 2.36, "Hf18–O189": 2.25, "Hf34–O251": 2.39, "Hf36–O184": 2.4, "Hf38–O101": 2.24, "Hf38–O236": 2.4, "Hf38–O251": 2.1, "O60–Al151": 2.19, "O108–Al147": 1.93, "O113–O189": 1.46, "Al135–O251": 1.77, "Al161–O251": 1.94}, "broken_bonds_angstrom": {"Hf11–O236": 3.48, "Hf25–O101": 2.86, "Hf34–O189": 2.88, "Hf38–O46": 3.77, "Hf38–O189": 4.46, "Hf38–O219": 3.69, "O86–Al161": 3.65, "O108–Al144": 3.3, "Al135–O189": 3.36, "Al147–O183": 3.11}, "largest_move_of_a_host_atom_angstrom": {"within 5 Å": 2.9, "beyond": 0.99}, "included_correction_for_periodic_images_eV": -0.01, "near_atoms_angstrom": {"O251": [0.0, 0.0, 0.0], "Al135": [0.63, -0.02, -1.66], "Al161": [0.48, -1.73, 0.73], "Hf38": [-1.96, -0.14, 0.74], "O236": [-0.15, -0.78, 2.18], "Hf34": [0.81, 1.07, 1.97], "O101": [-1.3, -2.2, 0.17], "O214": [-1.25, 1.72, 1.47], "O173": [0.96, -2.22, -0.94], "O68": [2.29, 0.34, -1.32], "O174": [0.4, 1.74, -2.02], "O189": [2.38, -1.13, 0.99], "O182": [-0.36, -1.13, -2.61], "O230": [1.88, 2.17, 0.6], "Al150": [-0.75, -2.61, -1.61], "Al143": [1.95, 2.22, -1.24], "O49": [0.5, -3.36, 1.55], "O86": [-2.72, -1.05, 2.34], "O202": [-3.43, 1.42, 0.46], "O120": [-3.61, -1.2, -0.29], "O193": [2.56, 0.74, 2.98], "O87": [-0.08, 1.01, 3.92], "O42": [0.59, 3.03, 2.67], "O113": [3.06, -2.14, 1.8], "Al145": [-0.87, -4.19, 0.64], "Hf37": [-0.92, -0.82, 4.18], "Hf18": [4.14, -0.15, 1.99], "Hf25": [-3.88, -2.57, 1.35], "O79": [0.16, -2.53, 4.17], "Hf11": [1.7, -3.54, 3.21], "O91": [-2.67, -4.42, 1.06], "O46": [-5.23, -1.33, 2.2], "O92": [3.06, -2.69, 4.55], "O61": [3.94, -4.16, 2.68], "O105": [1.59, 5.5, 2.84], "O199": [-4.34, -3.66, 3.04], "O227": [-5.22, -3.76, 0.39], "O57": [1.15, -4.58, 5.13]}}, "higher_forms_without_the_electronic_search": {"HSE06": [{"eV_higher": 0.11, "net_spin_moment_mu_B": 0, "new_bonds_angstrom": {"Al135–O251": 1.87, "Al139–O251": 2.04, "O174–O251": 1.47}, "broken_bonds_angstrom": {"Al135–O174": 2.68}}], "r²SCAN": [{"eV_higher": 0.11, "net_spin_moment_mu_B": 0, "new_bonds_angstrom": {"Al135–O251": 1.88, "Al139–O251": 2.04, "O174–O251": 1.5}, "broken_bonds_angstrom": {"Al135–O174": 2.7}}, {"eV_higher": 0.22, "net_spin_moment_mu_B": 0, "new_bonds_angstrom": {"Hf10–O111": 2.68, "Hf30–O230": 2.74, "Hf32–O251": 2.27, "Hf34–O68": 2.27, "Hf34–O251": 2.17, "Hf38–O87": 2.23, "Al143–O251": 2.17, "O214–O251": 1.46}, "broken_bonds_angstrom": {"Hf10–O214": 3.5, "Hf34–O42": 2.85, "Hf34–O214": 3.14, "Al144–O202": 2.51}}, {"eV_higher": 0.36, "net_spin_moment_mu_B": 0, "new_bonds_angstrom": {"Hf3–O86": 2.34, "Hf10–O111": 2.67, "Hf11–O57": 2.25, "Hf16–O219": 2.3, "Hf30–O230": 2.83, "Hf32–O251": 2.26, "Hf34–O251": 2.17, "Hf38–O87": 2.16, "Al143–O251": 2.18, "O214–O251": 1.45}, "broken_bonds_angstrom": {"Hf1–O42": 2.83, "Hf10–O214": 3.71, "Hf11–O113": 3.21, "Hf11–O236": 2.85, "Hf34–O214": 3.11, "Hf38–O46": 3.42, "Hf38–O219": 3.53, "O86–Al161": 3.17, "Al144–O202": 2.55}}, {"eV_higher": 0.4, "net_spin_moment_mu_B": 0, "new_bonds_angstrom": {"Hf38–O251": 2.28, "Al144–O251": 1.8, "O214–O251": 1.47}, "broken_bonds_angstrom": {"Al144–O202": 2.75, "Al144–O214": 2.48}}, {"eV_higher": 0.62, "net_spin_moment_mu_B": 0, "new_bonds_angstrom": {"Al135–O251": 1.84, "Al143–O251": 1.81, "O174–O251": 1.47}, "broken_bonds_angstrom": {"Al135–O174": 2.58, "Al143–O174": 3.07}}, {"eV_higher": 0.74, "net_spin_moment_mu_B": 0, "new_bonds_angstrom": {"Hf38–O251": 2.09, "O189–O251": 1.48}}, {"eV_higher": 0.78, "net_spin_moment_mu_B": 0, "new_bonds_angstrom": {"Hf38–O251": 2.22, "Al135–O251": 1.9, "O189–O251": 1.47}, "broken_bonds_angstrom": {"Al135–O189": 2.37}}, {"eV_higher": 0.88, "net_spin_moment_mu_B": 0, "new_bonds_angstrom": {"Al144–O251": 1.87, "O235–O251": 1.5}}, {"eV_higher": 0.93, "net_spin_moment_mu_B": 0, "new_bonds_angstrom": {"Al143–O251": 1.79, "O174–O251": 1.47}, "broken_bonds_angstrom": {"Al143–O174": 2.51}}, {"eV_higher": 0.99, "net_spin_moment_mu_B": 0, "new_bonds_angstrom": {"Hf3–O86": 2.3, "Hf16–O219": 2.22, "Hf32–O102": 2.82, "Hf38–O101": 2.38, "Hf38–O251": 2.09, "O80–O251": 1.47, "O108–Al147": 1.95, "O115–Al126": 2.17}, "broken_bonds_angstrom": {"Hf38–O46": 3.6, "Hf38–O219": 3.87, "O86–Al161": 3.16, "O101–Al145": 2.44, "O108–Al144": 3.03, "Al147–O183": 3.04}}]}}, {"charge": "−1", "formation_energy_eV": {"HSE06": 3.05, "HISS": 3.56, "r²SCAN": 1.9}, "in_HSE06": {"net_spin_moment_mu_B": 1, "atoms": [{"atom": "O251", "bonds_angstrom": {"Al135": 1.754, "Al161": 1.978, "Hf38": 2.047, "Hf34": 2.491}, "bond_angles_degrees": [82.0, 92.3, 92.8, 103.8, 126.3, 139.4], "iao_charge": -0.83}, {"atom": "O113", "bonds_angstrom": {"Al121": 1.901, "Hf18": 2.203, "Hf11": 2.282}, "bond_angles_degrees": [98.7, 122.8, 134.9], "iao_charge": -0.61, "iao_charge_in_the_clean_stack": -0.84}, {"atom": "O189", "bonds_angstrom": {"Al161": 1.894, "Hf18": 2.157, "Hf34": 2.256}, "bond_angles_degrees": [90.5, 99.3, 156.7], "iao_charge": -0.68, "iao_charge_in_the_clean_stack": -0.85}, {"atom": "Hf11", "bonds_angstrom": {"O105": 2.007, "O49": 2.047, "O79": 2.099, "O92": 2.11, "O113": 2.282, "O57": 2.3, "O61": 2.452}, "iao_charge": 1.63, "iao_charge_in_the_clean_stack": 1.72}, {"atom": "O236", "bonds_angstrom": {"Al161": 1.872, "Hf34": 2.106, "Hf37": 2.145, "Hf38": 2.245}, "bond_angles_degrees": [89.6, 95.8, 98.1, 106.0, 111.2, 146.7], "iao_charge": -0.79, "iao_charge_in_the_clean_stack": -0.84}, {"atom": "Hf25", "bonds_angstrom": {"O46": 2.016, "O227": 2.041, "O199": 2.068, "O86": 2.125, "O120": 2.151, "O91": 2.25}, "iao_charge": 1.61, "iao_charge_in_the_clean_stack": 1.61}, {"atom": "O101", "bonds_angstrom": {"Al150": 1.889, "Al161": 1.988, "Al145": 2.021, "Hf38": 2.268}, "bond_angles_degrees": [86.2, 87.9, 90.3, 92.9, 121.4, 150.6], "iao_charge": -0.88, "iao_charge_in_the_clean_stack": -0.88}, {"atom": "Hf38", "bonds_angstrom": {"O86": 2.013, "O251": 2.047, "O214": 2.154, "O202": 2.164, "O120": 2.241, "O236": 2.245, "O101": 2.268}, "iao_charge": 1.63, "iao_charge_in_the_clean_stack": 1.6}], "new_bonds_angstrom": {"Hf3–O86": 2.14, "Hf9–O249": 2.82, "Hf11–O57": 2.3, "Hf16–O219": 2.38, "Hf18–O189": 2.16, "Hf34–O251": 2.49, "Hf36–O184": 2.34, "Hf37–O219": 2.55, "Hf38–O101": 2.27, "Hf38–O236": 2.25, "Hf38–O251": 2.05, "O60–Al151": 2.16, "O108–Al147": 1.92, "Al135–O251": 1.75, "Al161–O251": 1.98}, "broken_bonds_angstrom": {"Hf11–O236": 3.59, "Hf25–O101": 2.89, "Hf38–O46": 3.78, "Hf38–O189": 4.11, "Hf38–O219": 3.61, "O86–Al161": 3.71, "O108–Al144": 3.32, "Al135–O173": 2.35, "Al135–O189": 3.23, "Al147–O183": 3.11}, "largest_move_of_a_host_atom_angstrom": {"within 5 Å": 2.54, "beyond": 1.03}, "hirshfeld_spins": {"O113": 0.51, "O189": 0.35, "O61": 0.09}, "hyperfine_couplings_MHz": [{"atom": "O113", "isotope": "O-17", "isotropic": -74.9, "principal_values": [-261.1, 17.8, 18.7]}, {"atom": "O189", "isotope": "O-17", "isotropic": -73.4, "principal_values": [-199.5, -10.5, -10.1]}, {"atom": "O61", "isotope": "O-17", "isotropic": -15.4, "principal_values": [-49.8, 1.7, 2.1]}, {"atom": "Al121", "isotope": "Al-27", "isotropic": -20.7, "principal_values": [-22.7, -22.0, -17.5]}], "localised_orbitals": [{"eV": 2.85, "spin": "down", "filling": 0.0, "share_on_the_near_atoms": 0.37, "largest_shares": {"O113": 0.46, "O189": 0.32, "O61": 0.09}}], "included_correction_for_periodic_images_eV": 0.02, "near_atoms_angstrom": {"O251": [0.02, -0.09], "Al135": [0.6, 0.0, -1.69], "Al161": [0.52, -1.66, 0.73], "Hf38": [-1.97, -0.14, 0.78], "O236": [-0.29, -0.73, 2.15], "Hf34": [0.87, 1.01, 1.97], "O189": [2.09, -0.67, 1.09], "O173": [0.98, -2.19, -0.92], "O101": [-1.31, -2.21, 0.16], "O214": [-1.23, 1.75, 1.5], "O68": [2.27, 0.35, -1.43], "O174": [0.4, 1.77, -2.04], "O230": [1.85, 2.16, 0.57], "O182": [-0.34, -1.14, -2.66], "Al150": [-0.74, -2.58, -1.6], "Al143": [1.94, 2.23, -1.25], "O49": [0.5, -3.31, 1.55], "O202": [-3.44, 1.43, 0.51], "O86": [-2.77, -1.1, 2.36], "O120": [-3.63, -1.19, -0.29], "Al145": [-0.87, -4.13, 0.63], "O113": [3.18, -2.28, 1.9], "Hf37": [-0.95, -0.8, 4.19], "Hf18": [4.0, -0.24, 2.01], "O79": [0.18, -2.51, 4.16], "Hf25": [-3.92, -2.56, 1.34], "Hf11": [1.73, -3.51, 3.17], "O91": [-2.68, -4.42, 1.06], "Al121": [4.1, -3.71, 1.05], "O46": [-5.27, -1.33, 2.19], "O92": [3.1, -2.71, 4.56], "O105": [1.6, -5.48, 2.81], "O199": [-4.33, -3.66, 3.04], "O61": [4.0, -4.31, 2.7], "O227": [-5.24, -3.8, 0.39], "O57": [1.16, -4.58, 5.12]}}, "higher_forms_without_the_electronic_search": {"r²SCAN": [{"eV_higher": 0.46, "net_spin_moment_mu_B": 1, "new_bonds_angstrom": {"Hf3–O86": 2.26, "Hf16–O219": 2.23, "Hf32–O102": 2.82, "Hf38–O101": 2.34, "Hf38–O251": 2.05, "O60–Al151": 2.28, "O108–Al147": 1.97, "Al135–O251": 1.99}, "broken_bonds_angstrom": {"Hf38–O46": 3.57, "Hf38–O219": 3.83, "O86–Al161": 3.14, "O101–Al145": 2.54, "O108–Al144": 3.0, "Al135–O173": 2.57, "Al147–O183": 3.05}}, {"eV_higher": 0.61, "net_spin_moment_mu_B": 1, "new_bonds_angstrom": {"O115–Al168": 2.07, "Al135–O251": 1.85, "Al139–O251": 1.94, "Al143–O251": 1.89, "Al146–O174": 2.08}, "broken_bonds_angstrom": {"O96–Al146": 2.78, "Al135–O174": 3.46}}]}}, {"charge": "−2", "formation_energy_eV": {"HSE06": 4.45, "HISS": 5.35, "r²SCAN": 2.67}, "in_HSE06": {"net_spin_moment_mu_B": 0, "atoms": [{"atom": "O251", "bonds_angstrom": {"Al135": 1.741, "Hf38": 2.004, "Al161": 2.011, "Hf34": 2.646}, "bond_angles_degrees": [76.5, 89.5, 93.3, 102.7, 121.6, 147.4], "iao_charge": -0.83}, {"atom": "Hf11", "bonds_angstrom": {"O105": 2.006, "O49": 2.042, "O92": 2.11, "O79": 2.124, "O113": 2.183, "O57": 2.414, "O61": 2.59}, "iao_charge": 1.63, "iao_charge_in_the_clean_stack": 1.72}, {"atom": "O236", "bonds_angstrom": {"Al161": 1.869, "Hf34": 2.111, "Hf37": 2.146, "Hf38": 2.197}, "bond_angles_degrees": [91.5, 94.4, 100.1, 105.8, 113.3, 143.9], "iao_charge": -0.79, "iao_charge_in_the_clean_stack": -0.84}, {"atom": "Hf25", "bonds_angstrom": {"O46": 2.002, "O227": 2.048, "O199": 2.069, "O86": 2.119, "O120": 2.158, "O91": 2.272}, "iao_charge": 1.6, "iao_charge_in_the_clean_stack": 1.61}, {"atom": "O101", "bonds_angstrom": {"Al150": 1.884, "Al145": 1.974, "Al161": 2.039, "Hf38": 2.309}, "bond_angles_degrees": [84.2, 88.5, 91.0, 91.9, 120.3, 150.9], "iao_charge": -0.89, "iao_charge_in_the_clean_stack": -0.88}, {"atom": "Hf38", "bonds_angstrom": {"O251": 2.004, "O86": 2.031, "O202": 2.158, "O214": 2.162, "O236": 2.197, "O120": 2.252, "O101": 2.309}, "iao_charge": 1.62, "iao_charge_in_the_clean_stack": 1.6}, {"atom": "O46", "bonds_angstrom": {"Hf25": 2.002, "Hf18": 2.105, "Hf3": 2.234}, "bond_angles_degrees": [101.0, 112.0, 146.8], "iao_charge": -0.76, "iao_charge_in_the_clean_stack": -0.78}, {"atom": "O189", "bonds_angstrom": {"Al161": 1.855, "Hf34": 2.074, "Hf18": 2.098}, "bond_angles_degrees": [96.1, 104.7, 147.0], "iao_charge": -0.79, "iao_charge_in_the_clean_stack": -0.85}], "new_bonds_angstrom": {"Hf3–O86": 2.13, "Hf9–O249": 2.55, "Hf11–O57": 2.41, "Hf16–O219": 2.3, "Hf18–O189": 2.1, "Hf34–O251": 2.65, "Hf36–O184": 2.32, "Hf38–O101": 2.31, "Hf38–O236": 2.2, "Hf38–O251": 2.0, "O60–Al151": 2.15, "O108–Al147": 1.92, "Al135–O251": 1.74, "Al161–O251": 2.01}, "broken_bonds_angstrom": {"Hf11–O236": 3.64, "Hf25–O101": 2.86, "Hf38–O46": 3.74, "Hf38–O189": 4.0, "Hf38–O219": 3.61, "O86–Al161": 3.71, "O108–Al144": 3.34, "Al135–O173": 2.35, "Al135–O189": 3.22, "Al147–O183": 3.1}, "largest_move_of_a_host_atom_angstrom": {"within 5 Å": 2.42, "beyond": 1.0}, "included_correction_for_periodic_images_eV": 0.15, "near_atoms_angstrom": {"O251": [-0.24, 0.02, -0.19], "Al135": [0.58, 0.02, -1.72], "Al161": [0.52, -1.59, 0.73], "Hf38": [-1.99, -0.1, 0.79], "O236": [-0.34, -0.69, 2.12], "O189": [1.98, -0.51, 1.13], "Hf34": [0.88, 1.03, 1.99], "O173": [0.99, -2.16, -0.92], "O101": [-1.33, -2.22, 0.17], "O214": [-1.22, 1.79, 1.5], "O68": [2.26, 0.36, -1.45], "O174": [0.41, 1.79, -2.07], "O230": [1.78, 2.2, 0.56], "O182": [-0.32, -1.15, -2.7], "Al150": [-0.75, -2.56, -1.59], "Al143": [1.93, 2.24, -1.25], "O49": [0.51, -3.26, 1.53], "O202": [-3.47, 1.45, 0.56], "O86": [-2.76, -1.11, 2.37], "O120": [-3.65, -1.16, -0.3], "Al145": [-0.87, -4.09, 0.62], "Hf37": [-0.93, -0.83, 4.18], "Hf18": [3.87, -0.36, 2.01], "O113": [3.29, -2.39, 1.92], "O79": [0.22, -2.5, 4.14], "Hf25": [-3.92, -2.54, 1.33], "Hf11": [1.8, -3.47, 3.1], "O91": [-2.67, -4.42, 1.06], "Hf3": [-4.1, -0.59, 3.95], "O46": [-5.25, -1.31, 2.17], "O92": [3.14, -2.74, 4.56], "O105": [1.61, -5.44, 2.79], "O199": [-4.31, -3.65, 3.04], "O227": [-5.21, -3.83, 0.4], "O61": [4.12, -4.55, 2.7], "O57": [1.18, -4.6, 5.14]}}, "higher_forms_without_the_electronic_search": {"r²SCAN": [{"eV_higher": 0.04, "net_spin_moment_mu_B": 0, "new_bonds_angstrom": {"Hf3–O86": 2.05, "Hf11–O57": 2.44, "Hf16–O219": 2.19, "Hf36–O184": 2.32, "Hf38–O101": 2.28, "Hf38–O236": 2.21, "Hf38–O251": 1.97, "O60–Al151": 2.09, "O68–Al126": 2.1, "O108–Al147": 1.86, "O113–Al161": 1.84, "O115–Al168": 2.12, "O120–Al170": 2.04, "Al121–O187": 1.84, "Al135–O251": 1.86, "Al150–O251": 1.89}, "broken_bonds_angstrom": {"Hf1–O42": 2.86, "Hf10–O214": 3.05, "Hf11–O236": 3.54, "Hf38–O46": 3.77, "Hf38–O189": 3.41, "Hf38–O219": 3.82, "O86–Al161": 4.16, "O101–Al150": 2.71, "O101–Al161": 3.13, "O108–Al144": 3.38, "O113–Al121": 3.32, "Al147–O183": 3.21}}, {"eV_higher": 0.28, "net_spin_moment_mu_B": 0, "new_bonds_angstrom": {"Hf3–O86": 2.24, "Hf16–O219": 2.21, "Hf36–O184": 2.48, "Hf38–O101": 2.36, "Hf38–O251": 1.95, "O60–Al151": 2.1, "O108–Al147": 1.97, "O115–Al126": 2.06, "Al135–O251": 1.89, "Al139–O251": 2.14}, "broken_bonds_angstrom": {"Hf38–O46": 3.67, "Hf38–O219": 3.97, "O86–Al161": 3.09, "O96–Al146": 2.96, "O101–Al145": 2.55, "O108–Al144": 3.02, "Al135–O173": 2.78, "Al147–O183": 3.05}}, {"eV_higher": 0.43, "net_spin_moment_mu_B": 0, "new_bonds_angstrom": {"Hf3–O86": 2.35, "Hf16–O219": 2.25, "Hf38–O251": 1.98, "O60–Al151": 2.24, "O76–Al146": 2.26, "O115–Al126": 2.03, "Al135–O251": 1.89, "Al139–O251": 1.98}, "broken_bonds_angstrom": {"Hf38–O46": 3.55, "Hf38–O219": 3.82, "O86–Al161": 3.0, "O96–Al146": 3.08, "Al135–O173": 2.73}}]}}], "to_add_to_HSE06's_formation_energies_eV": {"with O from amorphous Al₂O₃ that is in equilibrium with the element Al": 5.0}, "agreement_of_the_functionals": {"formation_energies_of_one_sign": "4 of 5"}, "run_times": ["r²SCAN relaxation in our DFT code, 20 runs (250 to 251 atoms): 68 to 1,064 s each on 16 vCPUs (AMD EPYC, Intel Xeon).", "search of the defect's forms with the learned potential PET-MAD, 2 runs (251 atoms): 330 to 414 s each on 16 vCPUs (AMD EPYC).", "r²SCAN single point with a search for lower states in our DFT code (250 atoms): 233 s on 16 vCPUs (AMD EPYC).", "r²SCAN rough single points on the proposed forms in our DFT code, 5 runs (251 atoms): 133 to 258 s each on 16 vCPUs (AMD EPYC, AMD EPYC 9755, Intel Xeon).", "relaxations with a learned potential, and not DFT, 10 runs (251 atoms): 8 to 26 s each on one shared H100.", "r²SCAN relaxation in our DFT code, 18 runs (250 to 251 atoms): 13 to 27 s each on one H100.", "r²SCAN single point with a search for lower states in our DFT code, 5 runs (251 atoms): 15 to 35 s each on one H100.", "HSE06 relaxation in our DFT code (250 atoms): 497 s on 16 vCPUs (AMD EPYC).", "HSE06 single point with a search for lower states in our DFT code (250 atoms): 50 s on one H200.", "HSE06 relaxation in our DFT code, 15 runs (251 to 501 atoms): 19 to 145 s each on one H100.", "HSE06 single point with a search for lower states in our DFT code, 8 runs (251 atoms): 48 to 82 s each on one H100.", "HISS single point with a search for lower states in our DFT code, 5 runs (251 atoms): 61 to 70 s each on one H100.", "HISS single point with a search for lower states in our DFT code (250 atoms): 88 s on one H200.", "TASK single point with a search for lower states in our DFT code, 5 runs (251 atoms): 15 to 27 s each on one H100.", "TASK single point with a search for lower states in our DFT code (250 atoms): 205 s on 16 vCPUs (AMD EPYC).", "HSE06 relaxation in our DFT code (500 atoms): 27 s on one H200."]}